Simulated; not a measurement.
{"formula": "K2AgVSe4", "space_group": "Fddd", "property": "refractive index and optical absorption", "method": {"name": "r²SCAN+rVV10 by independent particles, moved to HSE06's gap, without excitons, local fields, phonons or spin–orbit coupling", "program": "dft", "known_error": "In our tests on 54 crystals with direct gaps over 1.2 eV, it missed the refractive index measured below the gap by 3% on average, while Abbe numbers were about a quarter too high, and absorption near the edge was often only half the measured."}, "notes": ["The onsets share the error of HSE06's gap. In our tests on nine compounds of Cu with an early transition metal, HSE06 was usually too wide, by 0.3 eV on average, and in two such oxides of Ag it was within 0.25.", "Coordinates of k are in the reciprocal axes of the conventional cell.", "The remaining notes are on the crystal's structure and ground state.", "r²SCAN+rVV10 puts Cu's and Ag's filled d levels too high, so such a compound's gap is typically 0.6 to 1.1 eV too narrow, and can close."], "caution": "Some of these results are doubtful; see the notes after them.", "structure": {"origin_choice": 2, "cell": {"a": 5.949, "b": 13.206, "c": 22.789}, "sites": [["K", "16g", 0.125, 0.125, 0.4416], ["Ag", "8a", 0.125, 0.125, 0.125], ["V", "8b", 0.125, 0.125, 0.625], ["Se", "32h", 0.0833, 0.2708, 0.935]], "relaxed_in": "r²SCAN+rVV10", "starting_structure": "a measured one from the Crystallography Open Database"}, "values": {"refractive_index_at_long_wavelengths": 2.46, "electronic_permittivity": 6.07, "refractive_index_at_589_nm": 3.03, "refractive_index_at_589_nm_by_polarisation": {"along a": 3.12, "along b": 3.03, "along c": 2.94}, "birefringence_at_long_wavelengths": 0.129, "birefringence_at_589_nm": 0.183, "abbe_number": null, "onset_of_direct_absorption_at_1_per_μm_eV": 2.05, "onset_above_band_gap_eV": 0.13, "onset_of_direct_absorption_at_10_per_μm_eV": 2.32, "direct_absorption_at_589_nm_per_μm": 1.5, "efficiency_of_an_ideal_solar_cell_0.5_μm_thick_by_direct_absorption_percent": 20.0}, "ground_state": {"method": "r²SCAN+rVV10", "program": "dft", "energy_above_hull_meV_per_atom": 0, "magnetic_order": "none"}, "notes_on_the_results": {"notes": ["Every transition is moved up by 0.70 eV, which makes the least direct gap 2.00 eV, as in HSE06. The band gap in HSE06 is 1.92 eV, and without phonons nothing is absorbed between the two.", "The transition across r²SCAN+rVV10's least direct gap, at a point near k = (0.49, 0, 0), is weak: its Kane energy 2|p|²/m is 0.17 eV, as a mean over polarisations (0.00 along a, 0.50 along b and 0.00 along c). The first transition at that point whose mean Kane energy is 1 eV or more lies 2.54 eV higher.", "Some polarisation reaches 1 per μm at 2.00 eV, and at 2.26 eV all of them do, a spread of 0.25 eV. By axis, it is first reached at 2.26 eV along a, 2.00 eV along b and 2.13 eV along c.", "Up to 9 eV, the mean ε₂, smoothed, has 6 peaks, of which the lowest in energy and the most prominent are 5.0 at 2.5 eV, 6.6 at 4.0 eV, 7.1 at 4.5 eV and 4.8 at 6.5 eV.", "Light of 589 nm lies above the direct gap, so the index there is the real part of a complex one, which we haven't tested and which can change fast with the wavelength. The mean index rises by 0.0790 from 656 to 486 nm, for an Abbe number of 25.8, which doesn't count, since the crystal absorbs at or near those wavelengths.", "Sunlight (AM1.5G) offers 16.5 mA/cm² above the band gap of 1.92 eV, of which a film 500 nm thick on a mirror, with no reflection at its front, absorbs 13.4 by direct transitions. With only the radiative loss of a perfect absorber with that gap, a film's efficiency would be 20.0%."]}, "run_times": {"this_property": ["HSE06 single point with band energies (16 atoms, 40 k-points, bands at 2 k-points): 40 s on 32 vCPUs (AMD EPYC).", "r²SCAN+rVV10 single point with independent-particle optics, 2 runs (16 atoms, 48 k-points): 60 s (1 k-point for the optics, 35 empty bands) and 14 min (90 empty bands) on 4 vCPUs (AMD EPYC).", "Together these used 81 vCPU-minutes."]}}